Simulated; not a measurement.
{"formula": "Ag2HfF6", "space_group": "P4_2/mnm", "property": "spin–orbit splittings at the band edges", "method": {"name": "r²SCAN with spin–orbit coupling", "program": "dft", "known_error": "In our tests on 11 semiconductors with no atom heavier than tellurium, r²SCAN's split-off energies were typically 5% under the measured ones (in Carrier and Wei, arXiv:cond-mat/0403409), while its gaps are usually too narrow, and its spin splittings have had only one test against measurement (Sakano et al., arXiv:1205.3005)."}, "notes": ["The bands, and so the gap, were made self-consistent with spin–orbit coupling, with no atom moved.", "The crystal has an inversion, which with time reversal keeps every level twofold, so no band's spins are split.", "The remaining notes are on the crystal's structure and ground state.", "r²SCAN puts Cu's and Ag's filled d levels too high, so such a compound's gap is typically 1 to 2 eV too narrow, and can close."], "caution": "The crystal's structure or ground state is in some doubt; see the notes after the results.", "values": {"r²SCAN_gap_without_the_coupling_eV": 2.73, "r²SCAN_gap_with_the_coupling_eV": 2.66, "valence_top_at": "Γ", "conduction_bottom_at": "Γ", "valence_spin_splitting_meV": 0, "valence_spin_splitting_coefficient_α_eV_Å": 0, "conduction_spin_splitting_meV": 0, "conduction_spin_splitting_coefficient_α_eV_Å": 0}, "structure": {"cell": {"a": 5.301, "c": 10.68}, "sites": [["Ag", "4e", 0, 0, 0.3373], ["Hf", "2a", 0, 0, 0], ["F", "4f", 0.267, 0.267, 0], ["F", "8j", 0.3164, 0.3164, 0.3631]], "relaxed_in": "r²SCAN", "starting_structure": "a calculated one from the Alexandria database"}, "ground_state": {"method": "r²SCAN", "program": "dft", "energy_above_hull_meV_per_atom": 49, "magnetic_order": "none"}, "notes_on_the_results": {"notes": ["Without the coupling, neither edge is a threefold level that lies clear of the other bands, so no split-off energy is given.", "The remaining notes are on the crystal's structure and ground state.", "The crystal lies 49 meV per atom above another structure of this formula, one built by analogy with a form of K₂HfF₆, in space group C2/c."]}, "run_times": {"this_property": ["r²SCAN+SOC single point with band energies (18 atoms, 36 k-points, with a search for the band edges over many further k-points): 15 s on 16 vCPUs (AMD EPYC)."]}}